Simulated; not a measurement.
{"formula": "YAu2Sn", "space_group": "P6_3/mmc", "property": "electric field gradients and quadrupole couplings", "method": {"name": "r²SCAN", "program": "dft", "known_error": "These runs use's own PAW data, which differ from the ground state's."}, "notes": ["The gradients are for atoms at rest. Vzz is the tensor's principal value of largest size. A coupling is the size of eQVzz/h, for the isotope's tabulated quadrupole moment Q (Stone, IAEA, INDC(NDS)-0833, 2021).", "Spin–orbit coupling is left out, which can move the gradients at and beside Au and Sn. In our tests it moved some heavy elements' by next to nothing, and Bi's in Bi₂Se₃ by over half."], "caution": "Some of these results are doubtful; see the notes after them.", "structure": {"cell": {"a": 4.642, "c": 9.486}, "sites": [["Y", "2c", "1/3", "2/3", 0.25], ["Au", "4f", "1/3", "2/3", 0.6008], ["Sn", "2a", 0, 0, 0]], "relaxed_in": "r²SCAN", "starting_structure": "a calculated one from the Open Quantum Materials Database"}, "values": {"sites": {"Y": {"Vzz_1e21_V_per_m2": 0.63, "asymmetry": 0.0}, "Au": {"Vzz_1e21_V_per_m2": -4.94, "asymmetry": 0.0, "Vzz_axis": "along c (towards a neighbouring Au)", "isotope": "197Au", "quadrupole_coupling_size_MHz": 65.3, "highest_NQR_line_MHz": 32.7}, "Sn": {"Vzz_1e21_V_per_m2": -4.67, "asymmetry": 0.0}}}, "ground_state": {"method": "r²SCAN", "program": "dft", "energy_above_hull_meV_per_atom": 19, "magnetic_order": "none"}, "notes_on_the_results": {"notes": ["At Au, a coarser mesh of k-points changes the gradient by 6%.", "By Löwdin's projections in the DFT code, Au's d orbitals hold 9.64 electrons, and dxy + dx²−y² − (dxz + dyz)/2 − dz² is −0.02, with z along the axis of Vzz. These counts move charge from anions to cations, so they compare only between sites with like neighbours, and to about 0.03 electron. A positive imbalance makes Vzz more positive, but uneven p orbitals, which aren't counted, often outweigh it.", "The gradient at Au is less sure than the known error says. Those of linear gold(I) were 11 to 38% too small, and those of square-planar gold(III) up to 1.9 mm/s off, most of all where the measured one is near zero.", "At Y and Sn, a coarser mesh of k-points may change the gradient by up to a quarter, or by 0.04 × 10²¹ V/m² where it is small."]}, "run_times": {"this_property": ["r²SCAN single point with electric field gradients (8 atoms, 2,700 k-points): 40 s on 4 vCPUs (Intel Xeon).", "r²SCAN single point with electric field gradients on a coarser k-mesh as a check (8 atoms, 1,372 k-points): 60 s on 4 vCPUs (Intel Xeon).", "r²SCAN single point (8 atoms, 726 k-points): 19 s on 4 vCPUs (AMD EPYC).", "Together these used 7.9 vCPU-minutes."]}}